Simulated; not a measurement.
{"formula": "RhPt3", "space_group": "I4/mmm", "property": "magnetic ground state among collinear orders", "method": {"name": "r²SCAN", "program": "dft", "known_error": "On metals with no moment on V to Ni or in an f shell in our tests, it told rightly whether a magnet has a net moment or is an antiferromagnet in 4 of 7, gave moments to 7 of 18 that have no magnetic order, and made weak magnets' moments several times too large. Its competing phases and elements may have used one too. Put on one zero, their energies agreed within 0.13 meV per atom in nine of ten, but about one magnetic run in fifty ended in another state."}, "notes": ["The moments are spins alone, and a site's is that within a sphere whose radius is about 0.4 of its atom's shortest bond.", "A label such as Pt1 counts that element's sites, in the structure's order.", "The values with spin–orbit coupling rest on a further run, with no atom moved and the spins started along c. All the others leave it out.", "The polarisation is averaged over about 0.1 eV.", "The magnetic orders were compared without spin–orbit coupling, which is strong on Rh, and can change which is lowest.", "r²SCAN can give a metal moments that are too large, or that the real one lacks, and can choose the wrong order."], "caution": "Some of these results are doubtful; see the notes after them.", "values": {"magnetic_order": "ferromagnetic", "kind_of_order_is_decided_in_this_method": true, "net_moment_μB_per_formula_unit": 2.05, "magnetisation_T": 0.4, "site_moments_μB": {"Rh": 0.98, "Pt1": 0.32, "Pt2": 0.4}, "spin_polarisation_at_fermi_level_percent": 7, "with_spin_orbit": {"sizes_of_spin_moments_μB": {"Rh": 0.8, "Pt": 0.29}, "net_spin_moment_μB_per_formula_unit": 1.61}, "without_it_on_the_same_k_points": {"sizes_of_spin_moments_μB": {"Rh": 0.95, "Pt": 0.37}, "net_spin_moment_μB_per_formula_unit": 1.98}, "list_of_orders": [{"order": "parallel spins", "energy_meV_per_magnetic_atom": 0}, {"order": "no moments", "energy_meV_per_magnetic_atom": 41}]}, "structure": {"cell": {"a": 3.906, "c": 7.855}, "sites": [["Rh", "2a", 0, 0, 0], ["Pt", "2b", 0, 0, 0.5], ["Pt", "4d", 0, 0.5, 0.25]], "relaxed_in": "r²SCAN", "starting_structure": "a calculated one from the Materials Project"}, "ground_state": {"method": "r²SCAN", "program": "dft", "energy_above_hull_meV_per_atom": 0}, "notes_on_the_results": {"notes": ["By their coarse meshes of k-points, the list's energies can be several meV off.", "This is the lowest state found from 11 collinear starts. The list's distances and energies, per Rh, are from rougher runs with fewer k-points, on the structure relaxed from parallel spins. With the two compared states relaxed and with the full k-points, the best other state lies 48 meV per Rh higher."]}}